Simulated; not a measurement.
{"formula": "Tl3LaPu2Se6", "space_group": "C2/m", "property": "refractive index and optical absorption", "method": {"name": "r²SCAN+rVV10 by independent particles, moved to HSE06's gap, without excitons, local fields, phonons or spin–orbit coupling", "program": "dft", "known_error": "We have no test on magnets, and in our tests on 54 other crystals with direct gaps over 1.2 eV, it missed the refractive index measured below the gap by 3% on average."}, "notes": ["Spin–orbit coupling, which is left out, splits a partly filled f shell, and may change the gap and this spectrum markedly.", "The onsets share the error of HSE06's gap. We have no test on such magnets, and in our tests on four magnetic dioxides of actinides HSE06 missed the measured gap by 0.3 eV on average.", "The remaining notes are on the crystal's structure and ground state.", "A partly filled 5f shell has several states in r²SCAN, and a calculation can end in one that is up to 0.1 eV per atom above the lowest, with another gap and another ranking of the magnetic orders.", "r²SCAN puts the filled 5f levels of plutonium too high and the empty ones too low, so the real gap may be much wider than r²SCAN's.", "r²SCAN+rVV10 can choose the wrong magnetic order, or give one to a crystal that really has none."], "caution": "Some of these results are doubtful; see the notes after them.", "values": {"refractive_index_at_long_wavelengths": 2.6, "electronic_permittivity": 6.77, "refractive_index_at_589_nm": 2.83, "refractive_index_at_589_nm_by_polarisation": {"nearly perpendicular to the ab plane": 2.75, "at 9° from a": 2.83, "along b": 2.91}, "birefringence_at_long_wavelengths": 0.058, "birefringence_at_589_nm": 0.164, "abbe_number": null, "onset_of_direct_absorption_at_1_per_μm_eV": 2.22, "onset_above_band_gap_eV": 0.13, "onset_of_direct_absorption_at_10_per_μm_eV": 3.26, "direct_absorption_at_589_nm_per_μm": 0.031, "efficiency_of_an_ideal_solar_cell_0.5_μm_thick_by_direct_absorption_percent": 15.4}, "structure": {"cell": {"a": 7.482, "b": 12.864, "c": 7.993, "beta": 108.05}, "sites": [["Tl", "2a", 0, 0, 0], ["Tl", "4g", 0, 0.3348, 0], ["La", "2d", 0, 0.5, 0.5], ["Pu", "4h", 0, 0.1669, 0.5], ["Se", "4i", 0.2291, 0, 0.7089], ["Se", "8j", 0.2406, 0.3295, 0.7117]], "relaxed_in": "r²SCAN+rVV10", "starting_structure": "a calculated one from the Alexandria database"}, "ground_state": {"method": "r²SCAN+rVV10", "program": "dft", "energy_above_hull_meV_per_atom": 0, "magnetic_order": "antiferromagnetic"}, "notes_on_the_results": {"notes": ["Every transition is moved up by 1.25 eV, which makes the least direct gap 2.10 eV, as in HSE06. That is also its band gap, to within 0.02 eV.", "The transition across r²SCAN+rVV10's least direct gap is forbidden or nearly so: its Kane energy 2|p|²/m is under 0.01 eV. The first transition at that point whose mean Kane energy is 1 eV or more lies 2.67 eV higher.", "Some polarisation reaches 1 per μm at 2.20 eV, and each has done so by 2.43 eV. But they don't all reach it at once until 2.81 eV.", "Up to 9 eV, the mean ε₂, smoothed by 0.1 eV, has peaks of 0.69 at 2.5 eV and 14 at 5.7 eV.", "Light of 589 nm lies above the direct gap, so the index there is the real part of a complex one, which we haven't tested and which can change fast with the wavelength. The mean index rises by 0.0529 from 656 to 486 nm, for an Abbe number of 34.7, which doesn't count, since the crystal absorbs at or near those wavelengths.", "Sunlight (AM1.5G) offers 12.8 mA/cm² above the band gap of 2.09 eV, of which a film 500 nm thick on a mirror, with no reflection at its front, absorbs 9.4. With only the radiative loss of a perfect absorber with that gap, a film's efficiency would be 15.4%. That is as uncertain as the absorption near the edge.", "The shift exceeds the gap that it corrects, so the strength of the absorption near the edge is uncertain. Where that absorption is strong, the index is uncertain too, even at long wavelengths. In a magnet one shift for all transitions is crude, and those within an ion's own shell, which colour many such crystals, are missing. With Tl and Pu, spin–orbit coupling could lower the edge by anything from almost nothing to about 1.2 eV, and no value from this spectrum is corrected for that. If p, d or f levels of Tl and Pu form a band edge, spin–orbit coupling mixes them, which can brighten a weak or forbidden transition, though not one that parity forbids, and can shrink the spread between polarisations. r²SCAN+rVV10 misplaces the f levels of La and Pu, so the transitions from or to them are unreliable.", "The remaining notes are on the crystal's structure and ground state.", "The ground state's moments on plutonium are the spins alone, without the orbital moments that spin–orbit coupling brings. The real moments on plutonium, and their order, may be quite different, or they may vanish.", "The ground state's band edges weren't searched for again with spin–orbit coupling, so its gap with that may be too wide."]}, "run_times": {"this_property": ["HSE06 single point with band energies, 2 runs (24 atoms, 12 k-points, bands at 4 k-points, spin-polarised): 20 to 22 min each on 32 vCPUs (Intel Xeon).", "PBEsol+U single point, 2 runs (24 atoms, 4 k-points, spin-polarised): 27 to 61 s each on 4 vCPUs (Intel Xeon).", "PBEsol+U search for the lowest filling of the orbitals (24 atoms, 4 k-points, spin-polarised, light settings): 2.6 min on 4 vCPUs (Intel Xeon).", "r²SCAN+rVV10 single point with independent-particle optics, 2 runs (24 atoms, 72 k-points, spin-polarised): 8.2 min (1 k-point for the optics, 110 empty bands) and 2.2 h (200 empty bands, k·p interpolation between the k-points) on 16 vCPUs (Intel Xeon).", "Together these used 59 vCPU-hours."]}}